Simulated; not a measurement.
{"formula": "LaRh2Al3", "space_group": "Cmcm", "property": "orbital make-up of the electronic states", "method": {"name": "r²SCAN, with Löwdin's projections of the states", "program": "our DFT code", "known_error": "In our tests on 61 crystals, our DFT code and VASP agreed within 0.05 eV on a centre and 1 point on a share nine times in ten, but another choice of orbitals often changes a share by 10 to 60% of itself, and typically moves a centre by 0.1 eV, or by 0.3 for an early metal's d and 0.7 for a metal's p."}, "notes": ["Our DFT code projects the states on free atoms' orbitals, made orthogonal by Löwdin's method, and our own script averages over energy, so counts and shares are approximate.", "A shell's centre is the mean energy of the middle 80% of its filled states, over all its element's atoms, and its marks are the means around their 10% and 90% points. Its count includes its share of the bonds, so a formally empty shell has one too.", "Energies are from the Fermi level, and states are counted down to −12 eV, or −17 for La 5d and Al 3p. A shell may have gaps between its marks, so its centre is a mean and needn't be a level. Weight in a distant band can pull a mark far out, and the centre too.", "Densities of states are of both spins, and are converged to about 5%, except beside narrow peaks and in dips. Those at the Fermi level are averaged over about 0.1 eV, so beside a steep edge they take in its tail.", "The rest of the states lies in shells that aren't named, such as most elements' outer s, or in no orbital, as between the atoms. Most metals' empty p shells aren't projected on, so their neighbours' counts and shares take in part of that weight.", "The d shell of La is wide enough to take in part of the neighbours' states, so its weight in the filled states and at the Fermi level can be too high.", "The f shell of La is empty in the free atom, so its count is mixed in from other states, and its weight in the filled states and at the Fermi level depends much on the projection."], "structure": {"cell": {"a": 10.12, "b": 7.82, "c": 5.587}, "sites": [["La", "4c", 0, 0.1503, 0.25], ["Rh", "8e", 0.2977, 0, 0], ["Al", "4c", 0, 0.5559, 0.25], ["Al", "8g", 0.1926, 0.7791, 0.25]], "relaxed_in": "r²SCAN", "starting_structure": "a calculated one from the Alexandria database"}, "values": {"filled_shells": {"La 5d": {"electrons_per_atom": 2.1, "centre_eV": -2.13, "lower_mark_eV": -5.9, "upper_mark_eV": -0.3}, "La 4f": {"electrons_per_atom": 0.2, "centre_eV": -1.63, "lower_mark_eV": -4.4, "upper_mark_eV": -0.2}, "Rh 4d": {"electrons_per_atom": 8.5, "centre_eV": -2.81, "lower_mark_eV": -4.7, "upper_mark_eV": -1.2}, "Al 3p": {"electrons_per_atom": 2.0, "centre_eV": -3.07, "lower_mark_eV": -6.3, "upper_mark_eV": -0.6}}, "states_at_the_fermi_level_per_eV_per_atom": 0.45, "mean_states_per_eV_per_atom_in_ranges_from_the_fermi_level": {"−1.5 to 0 eV": 0.63, "−0.3 to 0 eV": 0.48, "0 to 0.3 eV": 0.47, "0 to 1.5 eV": 0.48}, "shares_at_the_fermi_level_percent": {"Al 3p": 34, "La 5d": 27, "Rh 4d": 26, "La 4f": 3, "the rest": 10}, "states_at_the_fermi_level_per_eV_per_atom_of_its_element": {"La 5d": 0.74, "La 4f": 0.078, "Rh 4d": 0.36, "Al 3p": 0.31}}, "ground_state": {"method": "r²SCAN", "program": "our DFT code", "energy_above_hull_meV_per_atom": 28, "magnetic_order": "none"}, "notes_on_the_results": {"notes": ["Within 1.5 eV of the Fermi level the density of states, per eV and atom and averaged over about 0.1 eV, is highest (1.10) at −1.45 eV. Within 1.5 eV of the Fermi level it is lowest (0.38) at +0.50 eV."]}, "run_times": {"this_property": ["Our DFT code, r²SCAN single point with density of states (12 atoms, 252 k-points, 1,452-point k-mesh for the density of states): 28 s on 16 vCPUs (AMD EPYC)."]}}